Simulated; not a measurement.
{"formula": "ZnMo2O7", "space_group": "P2_1", "property": "point defect", "of": {"defect": "Co on Zn's site"}, "method": {"name": "r²SCAN supercell at one k-point, searched from several starting structures in PBEsol, relaxed in VASP, given its energies by single points in our DFT code, corrected for its size, and set against HSE06's band edges", "program": "VASP 6.6.1 for the supercells' structures, with our DFT code for their energies, our DFT code for the band edges and the permittivity, and pydefect 0.10.1 for the correction", "known_error": "Twenty-nine levels of Ti to Cu, nearly all in tetrahedral semiconductors, were 0.2 eV from measured ones on average, but both in gaps of over 3.5 eV were 0.8 too high; formation energies were 0.5 eV off for Schottky and Frenkel pairs, nearly all in halides, and a like calculation of neutral oxygen vacancies was 0.8 eV off. All those tests but the oxygen vacancies' had VASP's energies for the supercells, and not our DFT code's. The cells weren't relaxed again in our DFT code, which would usually change the energies only slightly. A capture's relaxation and emission peak are more sensitive to that."}, "notes": ["Charges from +3 to −1 were calculated, in a supercell of 60 atoms whose images lie 9.8 Å apart. There, at one mean-value k-point, away from Γ, VASP relaxed 28 defect structures with PBEsol, and then, with r²SCAN, the best at each charge that the defect held. A relaxation stops, often at its first step in the second functional, once it is predicted to gain under 4 meV more in the first or 8 meV in the second, and that gain is counted. One that runs out of steps may have up to 50 meV left. The size correction (after Kumagai and Oba) uses a static permittivity of 6.3 to 8.3 by axis.", "The remaining notes are on the crystal's structure and ground state.", "In a wide-gap oxide of Ti, V, Nb, Ta, Mo or W, the gap in r²SCAN is typically 0 to 15% below the measured edge of absorption, by our tests."], "caution": "Some of these results are doubtful; see the notes after them.", "values": {"host_band_gap_eV": 4.85, "stable_charges": [3, 2, 1, 0, -1], "transition_levels": [{"charges": "+3/+2", "above_valence_band_eV": 0.09, "below_conduction_band_eV": 4.76}, {"charges": "+2/+1", "above_valence_band_eV": 0.75, "below_conduction_band_eV": 4.1}, {"charges": "+1/0", "above_valence_band_eV": 1.97, "below_conduction_band_eV": 2.89}, {"charges": "0/-1", "above_valence_band_eV": 4.18, "below_conduction_band_eV": 0.67}], "formation_energy_with_fermi_level_at_valence_band_top_eV": {"+3": -2.65, "+2": -2.56, "+1": -1.81, "0": 0.16, "-1": 4.34}, "formation_energy_with_fermi_level_in_mid_gap_eV": 0.16, "growth_for_these_energies": {"favours_the_defect": "most", "chemical_potentials_from_elements_at_0_K_eV": {"Co": -1.61, "Zn": -2.4}, "in_equilibrium_with": ["the phases into which the crystal would decompose, in its place", "solid MoO₃ from the Materials Project", "solid ZnMoO₄ from the Materials Project", "solid Mo₉O₂₆ from the Materials Project", "solid ZnCo₂O₄ from the Materials Project"]}, "unpaired_electrons": {"+3": 4, "+2": null, "+1": null, "0": 3, "-1": 2}, "capture_of_a_carrier": {"charge_before": 1, "captures": "electron", "zero_phonon_line_eV": 2.89, "relaxation_energy_eV": 0.79, "mean_phonon_energy_meV": 84, "huang_rhys_factor": 9.4, "classical_barrier_to_nonradiative_capture_eV": 1.38, "emission_peak_if_radiative_eV": 2.09, "emission_width_at_300_K_eV": 0.63}}, "structure": {"cell": {"a": 5.303, "b": 8.843, "c": 7.757, "beta": 84.76}, "sites": [["Zn", "2a", 0.148, 0, 0.3988], ["Mo", "2a", 0.3249, 0.4749, 0.8893], ["Mo", "2a", 0.3853, 0.6155, 0.3385], ["O", "2a", 0.0248, 0.5058, 0.8195], ["O", "2a", 0.1965, 0.4894, 0.4658], ["O", "2a", 0.2543, 0.7882, 0.409], ["O", "2a", 0.3099, 0.0889, 0.5983], ["O", "2a", 0.4023, 0.2853, 0.8654], ["O", "2a", 0.3266, 0.5333, 0.1191], ["O", "2a", 0.4558, 0.0772, 0.244]], "relaxed_in": "r²SCAN", "starting_structure": "a calculated one from the Alexandria database"}, "ground_state": {"method": "r²SCAN", "program": "our DFT code", "energy_above_hull_meV_per_atom": 52, "magnetic_order": "none"}, "notes_on_the_results": {"notes": ["Aligned by the mean electrostatic potential, HSE06's valence-band top lies 0.84 eV below r²SCAN's, and its conduction-band bottom 0.35 eV above r²SCAN's, whose gap is 3.66 eV with the supercell's settings. Unless it is said below, a deep level stays put while those edges move, so its depth changes by that edge's shift.", "The formation energies and levels are from single points in our DFT code with r²SCAN, at the same k-point, on the structures that VASP relaxed: the perfect cell's and the defect's at charges of +3, +2, +1, 0 and −1. The elements' energies are our DFT code's too, as the chemical potentials are. The structures, the spins, the orbitals that decide which states count and the relaxation that follows a capture are VASP's. So are r²SCAN's own gap and band edges above, and the energy by which the perfect crystal traps a carrier, which therefore compares only roughly with the energies here.", "At a charge of +1, with four unpaired electrons and 77% of the atoms' spin on one Co, it has 5 O at 1.77 to 1.99 Å, where Zn had 5 O at 1.96 to 2.05 Å. At a charge of 0, with three unpaired electrons and 90% of the atoms' spin on one Co, it has 5 O at 1.91 to 2.04 Å, where Zn had 5 O at 1.96 to 2.05 Å. At a charge of +2, with three unpaired electrons and 75% of the atoms' spin on one Co, it has 5 O at 1.80 to 1.86 Å, where Zn had 5 O at 1.96 to 2.05 Å. At a charge of +3, with four unpaired electrons and 62% of the atoms' spin on one Co, it has 5 O at 1.74 to 1.85 Å, where Zn had 5 O at 1.96 to 2.05 Å. At a charge of −1, with two unpaired electrons and 83% of the atoms' spin on one Co, it has 5 O at 1.92 to 1.99 Å, where Zn had 5 O at 1.96 to 2.05 Å.", "These energies put the crystal 52 meV per atom above its competing phases of other formulas, so it is taken as level with them, which narrows the chemical potentials' range or fixes them.", "At a charge of +1 the defect can capture an electron from the conduction-band bottom, which frees 2.89 eV. The atoms then move, by 2.6 amu^½ Å in mass-weighted distance, and give 0.79 eV to phonons, so the emission peaks at 2.09 eV. Of that relaxation, 0.30 eV is the correction for the cell's size, mostly for the ions' polarisation beyond it. The motion and its forces are only those within the cell. By the forces that set off that motion, the phonons' mean energy is 84 meV, and so the Huang–Rhys factor is 9.4. That makes the band 0.61 eV wide at half its height in the cold, and 0.63 eV at 300 K. The two states' parabolas cross 1.4 eV up, which is the classical barrier to capture without light. Any error in HSE06's gap passes into these energies. Stiff modes rule the phonons' mean energy, so the Huang–Rhys factor is a lower bound. This isn't the light of a transition within Co's own d or f shells, which wasn't calculated. The electron is taken from its band's edge, though by this method it first traps itself in this crystal, by 0.72 eV, which would lower the zero-phonon line by as much. In our tests in GaN, this method's emission peaks were 0.15 to 0.9 eV too low.", "Where Co has a partly filled d or f shell, its levels are less sure, since r²SCAN misplaces such a shell. The spin isn't settled, since with five unpaired electrons the charge of +2 lies only about 0.03 eV higher than with three; and with two unpaired electrons the charge of +1 lies only about 0.13 eV higher than with four. That near the valence-band top, and at so high a charge, (+3/+2) may not lie in the gap at all, given the error of the correction for the cell's size.", "O₂ is taken as no richer than at 1000 K and 1 bar, and all else is at 0 K. With the Fermi level less than 1.81 eV above the valence-band top, or less than 0.51 eV below the conduction-band bottom, its energy is below zero, so it would form until it had pushed the Fermi level back. No growth is in equilibrium with so unstable a crystal. Its own atoms' chemical potentials are on average 0.05 eV higher than those that are used, and one element's may be many times that, which would shift the formation energies, but not the levels.", "The size correction reaches 1.8 eV, so the energy at a charge of +3 is less sure. The level (+3/+2) lies inside r²SCAN's own valence band, and would leave the gap if it moved with that edge to HSE06's. The level (+2/+1) lies inside r²SCAN's own valence band, and would leave the gap if it moved with that edge to HSE06's. By this method, the last hole at a charge of +3 and +2 is bound hardly more deeply, if at all, than one that traps itself in the perfect crystal, which gains 0.77 eV with its self-interaction avoided. So it may belong or pass to the host, and those charges may not be stable. By this method, the last electron at a charge of −1 is bound hardly more deeply, if at all, than one that traps itself in the perfect crystal, which gains 0.72 eV with its self-interaction avoided. So it may belong or pass to the host, and that charge may not be stable. Only the nearest neighbours are listed, so longer bonds may be left out. In such a compound of Mo, HSE06's gap may be too wide as well as too narrow, and the levels' depths err with it. The edges' error also passes into the formation energies of charged states, and of those with a shallow or localised carrier.", "The remaining notes are on the crystal's structure and ground state.", "The crystal's relaxation moved far from the starting structure."]}, "run_times": {"this_property": ["Our DFT code, r²SCAN single point (20 atoms, 36 k-points): 18 s on 4 vCPUs (AMD EPYC).", "Our DFT code, HSE06 single point with band energies (20 atoms, 20 k-points, bands at 4 k-points): 2.8 min on 16 vCPUs (Intel Xeon).", "Our DFT code, r²SCAN single point with band energies (20 atoms, 60 k-points, bands at 4 k-points): 26 s on 4 vCPUs (AMD EPYC).", "Our DFT code, r²SCAN DFPT Γ-point phonons, permittivity and Born charges with their ground state (20 atoms, 36 k-points, further k-points of its own for the field's response): 78 s on 16 vCPUs (AMD EPYC).", "pydefect, finite-size charge corrections, 30 runs: 2 to 3 s each on 4 vCPUs, summing to 78 s.", "Our DFT code, r²SCAN single point, 6 runs (60 atoms, 1 k-point): from 13 s to 77 s (spin-polarised) on 4 vCPUs (Intel Xeon), summing to 4.6 min.", "Its runs, timed or not, include those on the perfect crystal, and any on an element, but not those behind its hull of competing phases."]}}